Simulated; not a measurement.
{"reaction": "VO(OiPr)3 + HF → VOF(OiPr)2 + iPrOH", "what": "Exchange of OiPr in triisopropoxooxovanadium with HF, in the gas", "ligands": {"OiPr": "isopropoxo"}, "about": "Each species is calculated as one uncharged molecule in vacuum, in its lowest form found, whatever its form in a real solid, liquid or vapour. Molecules are chosen to fill series, and some have never been made.", "series": ["Exchange of OiPr in VO(OiPr)3 with a co-reactant, in the gas"], "method": {"program": "The DFT code, in Gaussian basis sets, with all electrons and scalar relativity (X2C).", "structures": "Shapes, conformers and spins were searched with the learned potential OrbMol-v2. The lowest few of each spin were then relaxed in PBE0-D3(BJ), which also gave the harmonic vibrations. That used x2c-TZVPPall on C and H, and the energies' basis on other atoms.", "energies": "Single points on those structures, each with a search for lower electronic states, in x2c-TZVPPall (quadruple zeta from K on) with added diffuse functions, and with no counterpoise correction. Open shells are unrestricted, and so is a singlet where that lowers it. Each species has the spin that is lowest in ωB97M-V, which is the main method. ωB97M(2) is a double hybrid.", "CCSD(T)": "On restricted Hartree–Fock orbitals, in x2c-TZVPPall, plus MP2's change on going to x2c-QZVPPall with added diffuse functions. Hf to Hg instead have cc-pwCVTZ-PP and cc-pwCVQZ-PP, with core potentials. The valence is correlated, with any shells just under it, and the rest is frozen. It isn't extrapolated to a complete basis.", "thermal_terms": "An ideal gas at 1 bar, of rigid rotors with PBE0-D3(BJ)'s unscaled harmonic vibrations. The entropy of modes under about 100 cm⁻¹ is damped by Grimme's formula. Only one conformer counts, so entropies and free energies of floppy molecules are rough. All the methods share these terms, and the spin–orbit shift.", "charges_and_bond_orders": "Intrinsic charges and spin populations come from the DFT code's own form of intrinsic atomic orbitals, and bond orders are Wiberg–Mayer indices in similar orbitals.", "spin_orbit_coupling": "Only degenerate radicals' first-order lowering is counted, from their PBE0 orbitals, or for a free atom from the DFT code's built-in PBE atom."}, "check_against_measurements": "This reaction counts as unchecked, as the check had too few cases like it. On 30 measured exchange enthalpies (nearly all the mean, per ligand, of replacing all of a centre's halides, methyls or hydrides with HF or water), ωB97M-V is off by a mean of 5 kJ/mol (11%), and passes the marks that were set beforehand.", "check_of_the_search": "Of 139 random reactions that were searched again, with 2.5 times the effort and other random starts, 0 of 263 species and 2 of 32 saddles came out over 4 kJ/mol lower. The largest fall in a barrier was 41 kJ/mol (13%). The reaction enthalpies moved by a mean of 0.1 kJ/mol (0.04%). That leaves out 1 whose repeat hadn't ended.", "products_less_reactants": {"enthalpy_at_298_K_kJ_per_mol": {"ωB97M-V": -20.8, "PBE0-D3(BJ)": -18.3, "r²SCAN-D4": -22.8, "ωB97M(2)": -16.3, "CCSD(T)": -4.9}, "agreement": "The 5 values agree on its sign. They span 18 kJ/mol, or 86% of ωB97M-V's.", "its_parts_kJ_per_mol": {"ωB97M-V electronic energy": -23.7, "spin–orbit shift": 0.0, "PBE0-D3(BJ) zero-point energy": 6.6, "heating to 298 K": -3.7}, "PBE0-D3(BJ)_entropy_at_298_K_J_per_mol_K": 66, "ωB97M-V_Gibbs_energy_at_1_bar_kJ_per_mol": {"298 K": -40, "500 K": -55, "700 K": -70}, "D3(BJ)_dispersion's_part_of_PBE0's_value_kJ_per_mol": 16.0}, "barrier": {"path": "One step, in the reactant's spin, in which one molecule of the co-reactant binds to the centre, and passes a hydrogen to the leaving ligand's donor atom. No other mechanism was searched, and one may be faster. Any complex of the two reactants isn't calculated here. Where a Lewis acid meets a base such as NH3 or H2O, the barrier from their complex can be higher by 100 kJ/mol or more.", "search": "It's the lowest found in 48 tries with the learned potential OrbMol-v2, refined in PBE0-D3(BJ). Only the potential's own saddle, which lies close by, was followed downhill to both sides.", "check_against_measurements": "This kind of step is unchecked, as the check had no such case. A check on 9 measured activation energies (of β-hydride elimination from alkyls of B, Al and Ga, and of the decay of SiH4, Si2H6 and GeH4) missed its marks, as only 5 gave a saddle in PBE0. With ωB97M-V added for such saddles, 9 of the same cases give one, and ωB97M-V is off by a mean of 10 kJ/mol (6.3%), and most on Si2H6, whose saddle lies under its products. Its changes between like molecules are 83% off, and too few are clear for a verdict.", "from_the_separate_reactants_to_the_saddle_without_tunnelling": {"enthalpy_at_298_K_kJ_per_mol": {"ωB97M-V": 16.0, "PBE0-D3(BJ)": 17.5, "r²SCAN-D4": 3.6, "ωB97M(2)": 5.9, "CCSD(T)": 17.3}, "agreement": "The 5 values leave its sign open, as at least one is within 4 kJ/mol of zero. They span 14 kJ/mol, or 87% of ωB97M-V's.", "its_parts_kJ_per_mol": {"ωB97M-V electronic energy": 19.1, "spin–orbit shift": 0.0, "PBE0-D3(BJ) zero-point energy": 1.9, "heating to 298 K": -5.0}, "PBE0-D3(BJ)_entropy_at_298_K_J_per_mol_K": -133, "ωB97M-V_Gibbs_energy_at_1_bar_kJ_per_mol": {"298 K": 56, "500 K": 84, "700 K": 112}, "D3(BJ)_dispersion's_part_of_PBE0's_value_kJ_per_mol": -0.9}, "saddle_in_PBE0-D3(BJ)": {"imaginary_wavenumber_cm⁻¹": 440, "breaking": [{"bond": "F–H", "length_Å": 1.228, "order": 0.3}, {"bond": "V–O", "length_Å": 1.954, "order": 0.49}], "forming": [{"bond": "O–H", "length_Å": 1.116, "order": 0.5}, {"bond": "V–F", "length_Å": 2.183, "order": 0.18}], "moving_hydrogen's_intrinsic_charge_e": 0.41, "centre's_intrinsic_charge_e": 1.52, "atoms_Å": "V 0.000 0.000 0.000; O -1.012 0.546 -1.059; C 1.856 -3.119 -1.341; C 2.101 -1.840 -0.570; C 3.478 -1.258 -0.807; O 1.134 -0.882 -0.998; H 1.970 -2.947 -2.413; H 0.849 -3.494 -1.155; H 2.570 -3.886 -1.034; H 1.972 -2.021 0.500; H 3.614 -1.025 -1.865; H 3.606 -0.349 -0.220; H 4.246 -1.974 -0.507; C -2.239 -2.825 0.025; C -2.274 -1.551 0.843; C -2.856 -1.753 2.225; O -0.949 -1.061 0.992; H -3.249 -3.218 -0.103; H -1.633 -3.580 0.529; H -1.815 -2.635 -0.962; H -2.850 -0.790 0.303; H -3.890 -2.096 2.150; H -2.839 -0.821 2.790; H -2.280 -2.500 2.773; C 1.924 2.815 -0.851; C 0.682 2.973 0.000; C 0.787 4.108 0.993; O 0.413 1.768 0.721; H 1.816 1.986 -1.552; H 2.106 3.725 -1.424; H 2.798 2.626 -0.223; H -0.188 3.123 -0.645; H -0.116 4.174 1.601; H 1.642 3.960 1.657; H 0.923 5.056 0.469; F 1.542 0.062 1.545; H 1.188 1.212 1.302"}}, "rates": {"method": "Transition-state theory for this one path, with no tunnelling or recrossing, for a free precursor molecule in 100 Pa of the co-reactant. It's capped where the step or its reverse would outrun the collisions of hard spheres 5 Å across. Where the two bind by over about 90 kJ/mol, most of the precursor can be held as their complex, and reacts more slowly than this. It's the forward rate alone, in the high-pressure limit, so a small molecule at a reactor's pressure can be far slower, and a surface far faster. The rates aren't checked against measurements, and an error of 10 kJ/mol changes one 8-fold at 300 °C. The methods share their entropies, whose error can be tenfold too, and isn't in the spread.", "200 °C": {"log10_of_the_rate_per_s": {"ωB97M-V": 1.2, "PBE0-D3(BJ)": 1.0, "r²SCAN-D4": 2.5, "ωB97M(2)": 2.3, "CCSD(T)": 1.0}, "spread_across_methods_in_powers_of_ten": 1.5, "in_ωB97M-V": {"set_by": "the saddle", "ΔH_kJ_per_mol": 15, "log10_of_the_prefactor_of_exp(−ΔH/RT)_per_s": 2.8}}, "300 °C": {"log10_of_the_rate_per_s": {"ωB97M-V": 1.5, "PBE0-D3(BJ)": 1.4, "r²SCAN-D4": 2.6, "ωB97M(2)": 2.4, "CCSD(T)": 1.4}, "spread_across_methods_in_powers_of_ten": 1.3, "in_ωB97M-V": {"set_by": "the saddle", "ΔH_kJ_per_mol": 14, "log10_of_the_prefactor_of_exp(−ΔH/RT)_per_s": 2.8}}, "400 °C": {"log10_of_the_rate_per_s": {"ωB97M-V": 1.7, "PBE0-D3(BJ)": 1.6, "r²SCAN-D4": 2.7, "ωB97M(2)": 2.5, "CCSD(T)": 1.6}, "spread_across_methods_in_powers_of_ten": 1.1, "in_ωB97M-V": {"set_by": "the saddle", "ΔH_kJ_per_mol": 14, "log10_of_the_prefactor_of_exp(−ΔH/RT)_per_s": 2.9}}}, "species": [{"species": "VO(OiPr)3", "name": "triisopropoxooxovanadium", "formula": "C9H21O4V", "spin": "singlet", "starts_relaxed": {"by the learned potential": 64, "by DFT, until clearly higher": 2}, "in_PBE0-D3(BJ)": {"bonds_to_the_centre": [{"ligand": "O", "count": 1, "distances_Å": {"V–O": 1.569}, "bond_order": 1.98, "relaxed_force_constant_N_per_m": 841, "ligand's_intrinsic_charge_e": -0.55}, {"ligand": "OiPr", "count": 3, "distances_Å": {"V–O": 1.753}, "bond_order": 0.95, "relaxed_force_constant_N_per_m": 401, "ligand's_intrinsic_charge_e": -0.31}], "angles_degrees": {"O–V–O": [109, 110]}, "centre's_charge_e": {"intrinsic": 1.49, "Bader": 2.28}, "dipole_moment_D": 0.71, "highest_filled_level_eV": -7.71, "orbital_gap_eV": 6.17, "zero_point_energy_kJ_per_mol": 786.3, "entropy_at_298_K_J_per_mol_K": 569, "strongest_harmonic_infrared_bands_[cm⁻¹,km/mol]": [[659, 259], [868, 134], [1014, 583], [1155, 688], [3135, 249]], "atoms_Å": "V 0.000 0.000 0.000; O -0.660 0.439 -1.354; C 1.463 -2.084 -2.370; C 2.257 -1.144 -1.485; C 2.686 0.115 -2.212; O 1.518 -0.816 -0.323; H 0.571 -1.581 -2.749; H 1.156 -2.968 -1.811; H 2.067 -2.404 -3.221; H 3.148 -1.666 -1.118; H 1.812 0.649 -2.590; H 3.237 0.775 -1.541; H 3.330 -0.135 -3.057; C -3.397 -0.552 0.503; C -2.353 -1.646 0.599; C -2.311 -2.519 -0.639; O -1.076 -1.090 0.853; H -4.393 -0.986 0.393; H -3.200 0.083 -0.363; H -3.387 0.067 1.401; H -2.571 -2.273 1.472; H -3.272 -3.017 -0.787; H -1.538 -3.282 -0.543; H -2.098 -1.913 -1.521; C -1.407 3.092 0.751; C 0.077 2.804 0.858; C 0.862 3.354 -0.315; O 0.301 1.413 0.995; H -1.942 2.666 1.601; H -1.585 4.168 0.733; H -1.809 2.660 -0.168; H 0.461 3.247 1.785; H 1.921 3.115 -0.213; H 0.494 2.925 -1.249; H 0.756 4.439 -0.368"}}, {"species": "HF", "name": "hydrogen fluoride", "formula": "HF", "smiles": "F", "spin": "singlet"}, {"species": "VOF(OiPr)2", "name": "fluorodiisopropoxooxovanadium", "formula": "C6H14FO3V", "spin": "singlet", "starts_relaxed": {"by the learned potential": 40, "by DFT, until clearly higher": 3}, "in_PBE0-D3(BJ)": {"bonds_to_the_centre": [{"ligand": "O", "count": 1, "distances_Å": {"V–O": 1.561}, "bond_order": 2.02, "relaxed_force_constant_N_per_m": 872, "ligand's_intrinsic_charge_e": -0.51}, {"ligand": "F", "count": 1, "distances_Å": {"V–F": 1.746}, "bond_order": 0.73, "relaxed_force_constant_N_per_m": 429, "ligand's_intrinsic_charge_e": -0.5}, {"ligand": "OiPr", "count": 2, "distances_Å": {"V–O": 1.737}, "bond_order": 1.0, "relaxed_force_constant_N_per_m": 433, "ligand's_intrinsic_charge_e": -0.28}], "angles_degrees": {"F–V–O": [110], "O–V–O": [107, 109, 110]}, "centre's_charge_e": {"intrinsic": 1.55, "Bader": 2.31}, "dipole_moment_D": 3.24, "highest_filled_level_eV": -8.38, "orbital_gap_eV": 6.28, "zero_point_energy_kJ_per_mol": 533.8, "entropy_at_298_K_J_per_mol_K": 504, "strongest_harmonic_infrared_bands_[cm⁻¹,km/mol]": [[755, 190], [1015, 271], [1034, 268], [1141, 285], [1167, 127]], "atoms_Å": "V 0.000 0.000 0.000; O 1.518 0.087 -0.353; F -0.675 1.603 0.145; C 0.142 -0.596 -3.421; C -0.478 -1.565 -2.437; C 0.423 -2.741 -2.123; O -0.833 -0.893 -1.235; H 1.089 -0.214 -3.034; H 0.335 -1.097 -4.371; H -0.526 0.246 -3.605; H -1.427 -1.934 -2.841; H 1.374 -2.389 -1.715; H -0.050 -3.404 -1.397; H 0.629 -3.312 -3.030; C 0.790 -2.929 2.235; C 0.828 -1.424 2.394; C 0.503 -0.971 3.801; O -0.124 -0.847 1.509; H 1.027 -3.214 1.210; H -0.202 -3.311 2.484; H 1.519 -3.396 2.900; H 1.818 -1.051 2.106; H -0.489 -1.323 4.092; H 1.234 -1.375 4.503; H 0.520 0.116 3.870"}}, {"species": "iPrOH", "name": "isopropanol", "formula": "C3H8O", "smiles": "CC(C)O", "spin": "singlet"}], "run_times": ["search over shapes, conformers and spins, with the learned potential OrbMol-v2, 4 runs (2 to 35 atoms): 10 to 476 s each on 4 vCPUs (AMD EPYC).", "PBE0-D3(BJ) relaxations and vibrations, in the DFT code, 2 runs (25 to 35 atoms): 570 to 840 s each on 16 vCPUs (AMD EPYC).", "single points in four functionals, with PBE0's charges and bond orders, in the DFT code, 3 runs (25 to 37 atoms): 137 to 323 s each on 16 vCPUs (AMD EPYC).", "PBE0-D3(BJ) relaxations and vibrations, in the DFT code, 2 runs (2 to 12 atoms): 4 to 21 s each on 4 vCPUs (AMD EPYC).", "single points in four functionals, with PBE0's charges and bond orders, in the DFT code, 2 runs (2 to 12 atoms): 9 to 40 s each on 4 vCPUs (AMD EPYC).", "CCSD(T) in a triple-zeta basis, and MP2 in a quadruple-zeta one, in the DFT code, 2 runs (35 to 37 atoms): 81 to 103 s each on one H200.", "CCSD(T) in a triple-zeta basis, and MP2 in a quadruple-zeta one, in the DFT code (2 atoms): 3 s on 4 vCPUs (AMD EPYC).", "CCSD(T) in a triple-zeta basis, and MP2 in a quadruple-zeta one, in the DFT code (25 atoms): 44 s on one H100.", "CCSD(T) in a triple-zeta basis, and MP2 in a quadruple-zeta one, in the DFT code (12 atoms): 17 s on 8 vCPUs (AMD EPYC).", "search for the saddle point, with the learned potential OrbMol-v2 (37 atoms): 2,385 s on 4 vCPUs (AMD EPYC).", "PBE0-D3(BJ) saddle search and vibrations, in the DFT code (37 atoms): 471 s on 16 vCPUs (AMD EPYC)."]}